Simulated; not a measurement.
{"material": "amorphous SiO₂/largely crystalline HfO₂ with an oxide layer of 50% Po and 50% Ta", "family": "dipole layers between amorphous silica and largely crystalline hafnia", "design": {"dopant": "Po", "codopant": "Ta", "share": 50}, "added_cations_1e14_per_cm2": {"Po": 3.63, "Ta": 3.63}, "method": "Learned potentials made this structure. NEP89 quenched the two films, and PET-MAD relaxed them, and then, with every mass set to 25 u, melted the middle of the stack at 5000 K, held it at 3200 K for 4.5 ps, cooled it to 1400 K in 9 ps and then to 100 K, and relaxed it. r²SCAN at 500 eV (PAW, Γ point, dipole correction) then relaxed it for up to 12 steps, towards 0.12 eV/Å. Atoms tagged 0 stayed where the potentials put them, and those tagged 2 moved as one body. The undoped stacks' and crystalline oxides' values were calculated beforehand in the DFT code, with the same PAW files. A threshold shift is the vacuum step of a blank, which is the same stack with a layer of HfO₂, less this stack's.", "check_against_measurements": "This method missed its check: for six elements, differences between mean shifts were 0.32 V off, where 0.25 was allowed and predicting no change gives 0.44. That supports a large change's direction, and not its size. The other quantities are unchecked. No measured shift was compared for Po.", "limits": "There is no silicon channel, gate metal or fixed charge, and the layer was put at the interface by hand. The potentials have no explicit long-range electrostatics. PET-MAD's energies favour large dipoles more than r²SCAN's do, so it probably exaggerates differences between layers. The slab's free faces can set its gap. The melt's height is fixed by an assumed volume for each oxide, which the added thickness mostly repeats.", "note": "This is one small glass. Its step scatters from glass to glass by 0.6 to 1.2 V, depending on the layer, so only the mean of many is a prediction. A state's shares are as the DFT code divides it among the atoms, and another division would give other shares.", "zero_of_the_shifts": "The blank only adds HfO₂ to HfO₂, which should shift nothing, yet its vacuum step lies 0.26 ± 0.05 V from that of the stack with no layer, for an unknown cause. So the zero of these shifts is unsure by about that much, and those from the blank were mostly more negative than the measured ones.", "threshold_shift_of_all_cells_V": {"mean": -0.796, "standard_error": 0.076, "cells": 125, "mean_from_the_stack_with_no_layer": -0.512}, "r2SCAN": {"vacuum_step_hafnia_less_silica_eV": -0.862, "slab_gap_eV": 3.276, "highest_filled_state_shares": {"Si": 0.0, "O": 0.96, "Hf": 0.04, "Po": 0.0, "Ta": 0.0}, "lowest_empty_state_shares": {"Si": 0.02, "O": 0.39, "Hf": 0.01, "Po": 0.3, "Ta": 0.29}, "threshold_shift_V": -0.922, "largest_force_left_eV_per_angstrom": 0.339, "dopants": {"Po": {"effective_coordination_number": 3.23, "oxygen_bond_angstrom": 2.043, "share_of_its_oxygens_on_Si": 0.31, "share_of_its_oxygens_on_Hf": 0.54}, "Ta": {"effective_coordination_number": 5.46, "oxygen_bond_angstrom": 1.977, "share_of_its_oxygens_on_Si": 0.15, "share_of_its_oxygens_on_Hf": 0.75}}, "Si_O_Si_bridges": 43, "oxygens_on_one_Si": 10, "O_O_bonds": 0}, "structure_from_the_learned_potentials": {"cell_angstrom": [10.5, 10.5, 30.0], "elements": "Si Si Si O O Si O Si O O O O O Si O Si O Si O O O Si O O Si O O O O O Si Si Si O Si Si O Si O O O O Si O Si O O O O O Si Si O O O Si Si O O O Si O O Si O O O O O O O O O O Hf O Hf Hf Hf O O Hf O O O O O O Hf Hf O Hf Hf O O Hf Hf O O Hf Hf Hf O O O Hf O Hf O Hf Hf O O O O O Hf O O Hf O O O O O O O O O O Hf O O O O O Hf O O Hf O O O Hf Po Po O Ta O Ta O Po O O O O O O O O O Ta O O Po Ta O O O O", "tags": "01111111100001010101110111110010001100111110011111000000000100001001011121112222112112211221212212122121211122121112112211112121121122212122222111111111111111111111111111", "positions_angstrom": [[6.223, 4.49, 6.651], [6.157, 4.267, 9.704], [9.327, 2.191, 10.788], [5.148, 5.128, 12.374], [9.65, 9.227, 18.644], [1.26, 5.577, 10.893], [1.086, 4.877, 9.438], [7.494, 10.332, 16.747], [2.762, 5.838, 11.389], [4.187, 0.811, 6.0], [7.568, 8.087, 6.102], [6.368, 3.982, 8.178], [7.666, 4.291, 5.903], [3.412, 9.229, 12.64], [9.73, 7.758, 7.583], [3.948, 1.512, 11.977], [4.166, 2.169, 8.194], [6.762, 1.778, 11.603], [9.373, 4.705, 7.837], [8.323, 2.008, 12.095], [2.875, 2.727, 11.916], [1.268, 2.934, 12.238], [4.89, 8.663, 6.455], [7.452, 8.828, 16.117], [6.59, 8.496, 12.583], [6.965, 5.65, 10.038], [7.1, 8.068, 11.099], [6.843, 0.312, 10.879], [3.679, 10.112, 8.294], [10.27, 10.38, 7.31], [7.539, 0.205, 9.389], [9.988, 9.17, 8.324], [6.169, 7.696, 6.911], [6.127, 0.39, 8.476], [6.366, 7.165, 9.982], [4.299, 5.641, 11.091], [9.416, 6.224, 5.553], [9.2, 7.764, 6.048], [9.444, 3.645, 10.125], [0.632, 7.076, 10.804], [2.768, 8.438, 13.878], [0.772, 4.463, 11.992], [1.077, 8.642, 10.594], [8.571, 9.499, 9.001], [10.389, 3.931, 8.85], [5.032, 8.999, 12.537], [8.699, 1.364, 9.538], [6.596, 2.963, 10.524], [2.538, 8.93, 11.27], [9.025, 6.312, 16.176], [9.216, 4.729, 6.207], [3.746, 9.859, 6.674], [6.428, 7.874, 8.534], [5.076, 3.48, 6.045], [2.205, 9.547, 6.133], [0.645, 10.102, 5.977], [0.906, 2.618, 6.308], [0.977, 9.071, 8.944], [0.717, 1.18, 5.505], [4.572, 4.507, 9.972], [3.995, 2.358, 6.574], [5.842, 6.102, 6.612], [2.51, 2.918, 6.182], [4.596, 0.791, 8.956], [4.227, 0.923, 10.505], [0.59, 2.769, 7.928], [10.373, 3.712, 5.631], [10.405, 9.543, 11.346], [10.183, 8.895, 5.282], [7.69, 9.59, 13.133], [3.258, 0.363, 12.91], [4.82, 7.048, 10.474], [9.712, 4.594, 22.896], [4.454, 0.394, 21.054], [5.653, 5.21, 17.757], [5.191, 8.401, 19.843], [0.963, 0.459, 23.189], [6.212, 8.367, 24.286], [2.708, 3.121, 24.288], [6.212, 9.841, 22.896], [2.742, 7.805, 16.709], [6.153, 3.034, 20.702], [6.211, 1.869, 22.703], [1.014, 0.72, 21.101], [4.186, 3.159, 20.877], [4.46, 1.824, 24.661], [0.962, 1.829, 24.661], [1.87, 9.926, 18.078], [2.945, 1.617, 20.627], [9.711, 3.123, 24.288], [2.713, 9.844, 22.902], [9.61, 4.84, 20.1], [6.208, 3.119, 24.288], [0.505, 3.272, 20.206], [0.962, 7.077, 24.662], [9.715, 8.372, 24.29], [3.458, 8.623, 18.478], [2.712, 1.871, 22.703], [2.252, 7.928, 19.87], [4.461, 0.457, 23.188], [4.459, 5.706, 23.181], [6.279, 10.14, 19.986], [6.215, 7.117, 22.699], [4.483, 6.006, 21.111], [7.957, 1.824, 24.659], [8.519, 7.746, 17.445], [6.912, 6.795, 18.305], [9.678, 1.655, 20.584], [7.962, 7.074, 24.655], [0.961, 5.71, 23.185], [6.319, 6.771, 20.436], [0.958, 4.271, 24.714], [7.021, 4.455, 16.445], [8.057, 5.816, 21.116], [8.354, 3.239, 20.545], [4.46, 4.265, 24.709], [1.064, 3.075, 18.206], [0.805, 5.749, 21.05], [9.718, 1.873, 22.704], [2.712, 8.37, 24.288], [9.691, 4.201, 18.063], [6.075, 1.667, 19.299], [6.175, 4.754, 19.654], [4.842, 3.391, 17.72], [7.96, 4.267, 24.71], [7.701, 8.434, 20.583], [9.714, 9.844, 22.901], [1.286, 10.267, 15.359], [7.971, 0.543, 21.041], [6.211, 4.591, 22.896], [2.661, 6.082, 20.249], [4.54, 10.352, 18.351], [4.463, 7.072, 24.655], [2.71, 7.121, 22.701], [9.722, 7.123, 22.702], [6.399, 1.012, 16.467], [7.96, 5.706, 23.183], [9.569, 6.746, 19.16], [2.708, 4.593, 22.899], [7.961, 0.456, 23.188], [4.464, 9.514, 24.713], [7.96, 9.516, 24.714], [0.964, 9.519, 24.718], [1.99, 1.721, 15.3], [8.967, 4.365, 15.963], [6.148, 5.41, 14.158], [10.462, 8.16, 13.831], [4.866, 1.549, 17.486], [0.614, 1.794, 16.652], [0.219, 10.394, 17.355], [5.455, 1.856, 12.571], [9.716, 9.911, 13.27], [4.361, 5.479, 16.063], [0.34, 1.899, 11.335], [1.85, 5.074, 18.543], [7.294, 9.93, 18.316], [7.968, 4.614, 13.924], [6.725, 7.266, 13.622], [3.947, 6.364, 18.414], [10.475, 8.487, 16.529], [2.739, 2.041, 18.686], [2.647, 5.608, 16.783], [1.413, 6.214, 15.397], [1.055, 2.506, 13.758], [9.76, 8.287, 20.509], [1.388, 8.133, 15.269], [3.814, 1.438, 15.93], [10.252, 1.259, 18.731], [8.979, 0.355, 16.359], [2.089, 3.782, 16.372]]}, "structure_after_r2SCAN": {"cell_angstrom": [10.5, 10.5, 30.0], "elements": "Si Si Si O O Si O Si O O O O O Si O Si O Si O O O Si O O Si O O O O O Si Si Si O Si Si O Si O O O O Si O Si O O O O O Si Si O O O Si Si O O O Si O O Si O O O O O O O O O O Hf O Hf Hf Hf O O Hf O O O O O O Hf Hf O Hf Hf O O Hf Hf O O Hf Hf Hf O O O Hf O Hf O Hf Hf O O O O O Hf O O Hf O O O O O O O O O O Hf O O O O O Hf O O Hf O O O Hf Po Po O Ta O Ta O Po O O O O O O O O O Ta O O Po Ta O O O O", "tags": "01111111100001010101110111110010001100111110011111000000000100001001011121112222112112211221212212122121211122121112112211112121121122212122222111111111111111111111111111", "positions_angstrom": [[6.223, 4.49, 6.651], [6.239, 4.295, 9.726], [9.348, 2.18, 10.74], [4.963, 5.239, 12.685], [9.417, 8.854, 18.555], [1.273, 5.568, 10.881], [1.09, 4.869, 9.426], [7.164, 9.911, 16.558], [2.774, 5.848, 11.342], [4.187, 0.811, 6.0], [7.568, 8.087, 6.102], [6.368, 3.982, 8.178], [7.666, 4.291, 5.903], [3.397, 9.138, 12.66], [9.73, 7.758, 7.583], [3.976, 1.46, 11.994], [4.166, 2.169, 8.194], [6.811, 1.806, 11.619], [9.373, 4.705, 7.837], [8.394, 1.977, 12.083], [2.893, 2.672, 11.963], [1.274, 2.874, 12.174], [4.89, 8.663, 6.455], [7.051, 8.403, 15.933], [6.635, 8.536, 12.501], [7.037, 5.689, 10.033], [7.101, 8.262, 10.963], [6.848, 0.354, 10.87], [3.679, 10.112, 8.294], [10.27, 10.38, 7.31], [7.538, 0.208, 9.385], [9.988, 9.17, 8.324], [6.169, 7.696, 6.911], [6.127, 0.39, 8.476], [6.402, 7.192, 9.987], [4.335, 5.642, 11.237], [9.416, 6.224, 5.553], [9.2, 7.764, 6.048], [9.427, 3.657, 10.114], [0.633, 7.063, 10.794], [2.646, 8.33, 13.838], [0.822, 4.427, 11.978], [1.095, 8.631, 10.594], [8.571, 9.499, 9.001], [10.389, 3.931, 8.85], [5.027, 8.86, 12.646], [8.698, 1.368, 9.494], [6.708, 3.006, 10.55], [2.577, 8.878, 11.246], [8.533, 6.028, 16.054], [9.216, 4.729, 6.207], [3.746, 9.859, 6.674], [6.428, 7.874, 8.534], [5.076, 3.48, 6.045], [2.205, 9.547, 6.133], [0.645, 10.102, 5.977], [0.906, 2.618, 6.308], [0.977, 9.071, 8.944], [0.717, 1.18, 5.505], [4.688, 4.487, 10.162], [3.995, 2.358, 6.574], [5.842, 6.102, 6.612], [2.51, 2.918, 6.182], [4.596, 0.791, 8.956], [4.23, 0.914, 10.502], [0.59, 2.769, 7.928], [10.373, 3.712, 5.631], [10.47, 9.545, 11.391], [10.183, 8.895, 5.282], [7.659, 9.642, 13.13], [3.296, 0.282, 12.901], [4.901, 7.018, 10.585], [9.425, 4.171, 22.765], [4.174, -0.025, 20.914], [5.383, 4.771, 17.664], [4.897, 8.004, 19.748], [0.676, 0.036, 23.058], [5.924, 7.944, 24.155], [2.42, 2.697, 24.157], [5.924, 9.418, 22.766], [2.543, 7.443, 16.582], [5.88, 2.62, 20.596], [5.924, 1.445, 22.572], [0.725, 0.306, 20.963], [3.92, 2.728, 20.763], [4.172, 1.401, 24.53], [0.674, 1.406, 24.53], [1.612, 9.571, 17.9], [2.665, 1.201, 20.509], [9.424, 2.699, 24.157], [2.426, 9.421, 22.772], [9.31, 4.452, 19.972], [5.921, 2.696, 24.157], [0.218, 2.891, 20.085], [0.674, 6.654, 24.531], [9.427, 7.948, 24.159], [3.182, 8.247, 18.37], [2.425, 1.448, 22.572], [1.946, 7.572, 19.742], [4.174, 0.034, 23.057], [4.172, 5.282, 23.05], [6.006, 9.728, 19.849], [5.927, 6.694, 22.568], [4.179, 5.602, 20.984], [7.67, 1.401, 24.528], [8.146, 7.453, 17.418], [6.587, 6.418, 18.185], [9.399, 1.258, 20.461], [7.675, 6.651, 24.524], [0.674, 5.287, 23.054], [6.011, 6.366, 20.34], [0.67, 3.848, 24.584], [6.817, 3.932, 16.559], [7.78, 5.44, 20.985], [8.071, 2.842, 20.418], [4.173, 3.842, 24.578], [0.796, 2.72, 18.099], [0.501, 5.376, 20.908], [9.43, 1.45, 22.574], [2.425, 7.946, 24.157], [9.452, 3.858, 17.93], [5.823, 1.258, 19.17], [5.887, 4.356, 19.57], [4.507, 2.997, 17.641], [7.672, 3.843, 24.58], [7.411, 8.036, 20.426], [9.427, 9.42, 22.77], [0.954, 10.015, 15.19], [7.701, 0.122, 20.894], [5.923, 4.168, 22.765], [2.359, 5.732, 20.14], [4.29, 9.954, 18.241], [4.176, 6.649, 24.524], [2.423, 6.698, 22.57], [9.435, 6.7, 22.571], [6.108, 0.627, 16.342], [7.673, 5.283, 23.053], [9.265, 6.364, 19.026], [2.421, 4.17, 22.769], [7.674, 0.032, 23.057], [4.176, 9.091, 24.582], [7.673, 9.092, 24.583], [0.676, 9.096, 24.587], [1.739, 1.519, 15.221], [8.673, 4.068, 15.893], [6.14, 5.731, 14.274], [10.289, 7.958, 13.699], [4.586, 1.16, 17.388], [0.298, 1.477, 16.521], [-0.054, 10.049, 17.223], [5.478, 1.846, 12.557], [9.71, 9.809, 13.305], [4.116, 5.085, 15.945], [0.398, 1.903, 11.17], [1.6, 4.711, 18.409], [7.015, 9.439, 18.131], [7.548, 4.392, 13.958], [7.052, 7.128, 13.195], [3.668, 6.005, 18.302], [10.283, 8.131, 16.401], [2.452, 1.646, 18.572], [2.418, 5.288, 16.664], [1.201, 5.909, 15.244], [0.919, 2.337, 13.639], [9.461, 7.863, 20.393], [1.174, 7.827, 15.138], [3.509, 1.029, 15.863], [9.971, 0.892, 18.598], [8.68, -0.125, 16.207], [1.833, 3.428, 16.251]]}, "run_times": ["melt and quench of 2 cells with the learned potential PET-MAD, 64 runs (170 atoms): 2,126 to 9,686 s each on 4 vCPUs (AMD EPYC, Intel Xeon).", "r²SCAN relaxation, 126 runs (170 atoms): 477 to 2,727 s each on 16 vCPUs (AMD EPYC, Intel Xeon).", "HSE06 single point, 4 runs (170 atoms): 732 to 1,342 s each on 16 vCPUs (AMD EPYC, Intel Xeon)."]}